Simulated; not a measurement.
{"formula": "Sc2Se3", "space_group": "P2_1/m", "property": "effective masses", "method": {"name": "r²SCAN+rVV10 without spin–orbit coupling or phonons, as the bare bands' conductivity masses, averaged over each edge's carriers at 300 K", "program": "The DFT code and BoltzTraP2 26.3.1", "known_error": "In our tests against HSE06 with spin–orbit coupling, r²SCAN's mean masses were 8% off for the electrons of 12 semiconductors and 13% off for the holes of nine, which were mostly too light."}, "notes": ["A carrier's mass is the harmonic mean over directions.", "The distance to the next band is the least at one k-point, among the states within 0.1 eV of the edge.", "Coordinates of k are in the reciprocal axes of the conventional cell.", "The remaining notes are on the crystal's structure and ground state.", "The gap in r²SCAN+rVV10 is typically 20 to 30% too narrow, by our tests."], "caution": "The crystal's structure or ground state is in some doubt; see the notes after the results.", "values": {"electron_mass_mₑ": 0.92, "electron_masses_by_direction_mₑ": {"along b": 0.63, "along a": 0.64, "normal to the ab plane": 8.7}, "electron_density_of_states_mass_mₑ": 3.0, "effective_density_of_conduction_states_at_300_K_per_cm3": 1.3e+20, "conduction_bottom_at": "zone-boundary point k = (0.5, 0.5, −0.5)", "distance_to_the_next_conduction_band_eV": 0.0, "hole_mass_mₑ": 0.73, "hole_masses_by_direction_mₑ": {"at 17° from a": 0.38, "at 17° from the normal to the ab plane": 1.3, "along b": 1.5}, "hole_density_of_states_mass_mₑ": 0.99, "effective_density_of_valence_states_at_300_K_per_cm3": 2.5e+19, "valence_top_at": "Γ", "distance_to_the_next_valence_band_eV": 0.01}, "structure": {"cell": {"a": 6.682, "b": 3.848, "c": 9.649, "beta": 101.9}, "sites": [["Sc", "2e", 0.1386, 0.25, 0.1449], ["Sc", "2e", 0.2685, 0.25, 0.519], ["Se", "2e", 0.5189, 0.25, 0.3305], ["Se", "2e", 0.7583, 0.25, 0.0065], ["Se", "2e", 0.9535, 0.25, 0.6562]], "relaxed_in": "r²SCAN+rVV10", "starting_structure": "a calculated one from the Alexandria database"}, "ground_state": {"method": "r²SCAN+rVV10", "program": "dft", "energy_above_hull_meV_per_atom": 40, "magnetic_order": "none"}, "notes_on_the_results": {"notes": ["Two bands meet at the conduction bottom, to within 5 meV.", "The remaining notes are on the crystal's structure and ground state.", "The crystal lies 40 meV per atom above another structure of this formula, one from the Materials Project in space group Fddd."]}, "run_times": {"this_property": ["r²SCAN+rVV10 single point with band energies, 5 runs (10 atoms, 36 k-points): from 6 s (bands at 70 k-points) to 13 s (bands at 320 k-points) on 16 vCPUs (AMD EPYC), summing to 54 s.", "r²SCAN+rVV10 single point with band energies (10 atoms, 36 k-points, bands at 28 k-points): 12 s on 4 vCPUs (AMD EPYC).", "BoltzTraP2, band interpolation and Boltzmann transport (10 atoms, 5 bands, 608 irreducible k-points): 26 s on 4 vCPUs (Intel Xeon).", "Together these used 17 vCPU-minutes."]}}